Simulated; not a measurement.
{"formula": "Ca2Co2Ge2N", "space_group": "C2/m", "property": "Bader charges", "method": {"name": "r²SCAN, with Bader's analysis of the density", "program": "our DFT code", "known_error": "In our tests on over 100 crystals, our DFT code's and VASP's mean charges of an element differed by 0.01 e in the median, and by about 0.3 e at most, in perchlorates, where our DFT code's match a calculation with all the electrons."}, "notes": ["A Bader charge is not an oxidation state: in a salt it's usually smaller, and in an alloy it also counts how the atoms share the space.", "Our own script averages the atoms' charges, and gives any maximum of the density on a bond between two like atoms of a non-metal or metalloid to those atoms.", "Electrons between the atoms, as in an electride, count as an atom's unless the density has a maximum there.", "The remaining notes are on the crystal's structure and ground state.", "r²SCAN can give a metal moments that are too large, or that the real one lacks, and can choose the wrong order.", "r²SCAN puts the magnetic metals Cr, Fe and Co too low in energy beside many of their compounds, so this crystal's energy above the hull may be too high."], "caution": "The crystal's structure or ground state is in some doubt; see the notes after the results.", "values": {"mean_charges_e": {"Ca": 1.39, "Co": 0.05, "Ge": -0.73, "N": -1.43}, "mean_basin_volumes_Å3": {"Ca": 13.0, "Co": 14.0, "Ge": 23.2, "N": 13.8}}, "structure": {"cell": {"a": 10.87, "b": 3.901, "c": 6.962, "beta": 129.24}, "sites": [["Ca", "4i", 0.4404, 0, 0.7139], ["Co", "4i", 0.19, 0, 0.0795], ["Ge", "4i", 0.1589, 0, 0.7084], ["N", "2a", 0, 0, 0]], "relaxed_in": "r²SCAN", "starting_structure": "a calculated one from the Alexandria database"}, "ground_state": {"method": "r²SCAN", "program": "our DFT code", "energy_above_hull_meV_per_atom": 18, "magnetic_order": "antiferromagnetic"}, "notes_on_the_results": {"notes": ["The remaining notes are on the crystal's structure and ground state.", "In its magnetic order, a distortion shifts atoms by up to 0.02 Å, which is averaged out in the structure that is given."]}, "run_times": {"this_property": ["Our DFT code, r²SCAN single point with Bader charges (14 atoms, 480 k-points, spin-polarised): 96 s on 16 vCPUs (AMD EPYC)."]}}